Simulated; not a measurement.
{"material": "amorphous Ti₀.₆Al₀.₄O₁.₈ on Si", "family": "amorphous insulators on silicon, germanium and other cubic channels", "design": {"channel": "Si", "host": "Ti", "guest": "Al", "share": 0.4, "nitrogen": 0}, "what": "one periodic stack of amorphous Ti₀.₆Al₀.₄O₁.₈ and Si(001), with two interfaces", "formula": "Al18Ti27O97Si88", "method": "A stack is periodic, with two abrupt interfaces on Si(001), and has no native oxide, interlayer, hydrogen or fixed charge. The insulator has just enough extra anions to take the electrons of the faces' cut bonds. The insulator was melted and quenched between the faces by the learned potential PET-MAD, with every mass set to 25 u, under restraints that keep the channel whole, its back bonds free of anions, the anions apart and the film unpolarised. Then r²SCAN relaxed it for up to about eight steps at one k-point, with the channel's inner planes held, and lined up the two sides by the potentials at their atoms. The insulator's edges are medians over 6 cells of the glass alone, which PET-MAD quenched and r²SCAN relaxed. They are from PBE0 with 1/ε∞ of exact exchange, in one snapshot of PET-MAD's zero-point and 300 K vibrations. The channel's edges are HSE06's at r²SCAN's lattice, with the valence edge raised as spin–orbit coupling raises r²SCAN's. The code is our DFT code, but for the channel's lattice and spin–orbit shift and the glass's ε∞, which are VASP's.", "check_against_measurements": {"summary": "This method failed its check, against internal photoemission from one group on 12 channels and photoemission from seven groups on silicon. Between channels, a change in the insulator's conduction edge over the channel's valence edge was 0.68 eV off (root mean square), where 0.5 was allowed and predicting no change gives 0.70. A change of insulator was 0.69 eV off for electrons, against 0.64, and 0.87 for holes, against 0.92. Without silica, both were about twice as far off as predicting no change. Against internal photoemission, the conduction edges of insulators other than silica lay 0.5 eV too low on silicon, on average, and 0.5 eV too high on germanium. Barriers for holes were 0.7 eV too high on average, and Al₂O₃'s and HfO₂'s on silicon 0.9 to 2.3 eV too high. Nine of the alloy channels weren't compared, SiGe among them. The channel's gap, which the barrier for electrons subtracts, is unchecked, as are the density, the permittivity and the bonds.", "properties": {}}, "caveats": ["The potential feels no long-range field, and it sets where the ions near the interface end up, and so the interface's dipole. Melting eight pairs again in r²SCAN moved their mean barriers by up to 0.7 eV, and the standard errors leave that out.", "A stack has a gap if r²SCAN gives it over 0.3 eV at its one k-point. The others are averaged in, and the mean is unsound if they are the majority.", "By our own rule, a cell is partly crystallised if its cations' strongest Bragg peak is over half a perfect crystal's. Glassy ones have 0.15 to 0.4 of it, and some lie between.", "The hybrid's gaps of these glasses can miss those of real films by about 2 eV either way. Silica's is 9.9 eV against a measured 8.9 (Afanas'ev and Stesmans, 2000)."], "against_photoemission": "This very pair wasn't compared. In the check's TiO₂ on Si, the barrier for holes is 1.13 eV above one group's measured value. This design may miss by another amount.", "this_stack": {"electron_barrier_ev": 0.588, "hole_barrier_ev": 3.641, "r2scan_gap_at_one_k_point_ev": 0.33}, "mean_of_all_stacks": {"electron_barrier_ev": null, "hole_barrier_ev": null, "percent_with_a_gap": 20.0}, "partly_crystallised": false, "strongest_bragg_peak_of_the_cations": 0.248, "mean_atom_of_the_channel_faces": {"bonds_to_insulator_anions": 2.0, "bonds_to_insulator_cations": 0.062, "bonds_along_the_face": 0.0, "share_with_under_four_bonds": 0.0}, "largest_force_left_ev_angstrom": 0.113, "quench_ps": 14.1, "structure_from_learned_potential": {"lattice_angstrom": [[10.88, 0.0, 0.0], [0.0, 10.88, 0.0], [0.0, 0.0, 31.465]], "sites_fractional": [["Si", 0.0208, 0.0288, 0.4388], ["Si", 0.2284, 0.2366, 0.4369], ["Si", 0.0053, 0.5337, 0.4326], ["Si", 0.2252, 0.7309, 0.4362], ["Si", 0.5066, 0.009, 0.4316], ["Si", 0.7052, 0.2221, 0.4297], ["Si", 0.5227, 0.5323, 0.431], ["Si", 0.7274, 0.7387, 0.4309], ["Si", 0.1171, 0.3784, 0.3936], ["Si", 0.3688, 0.1289, 0.391], ["Si", 0.1221, 0.8805, 0.3936], ["Si", 0.3724, 0.6327, 0.3907], ["Si", 0.616, 0.3772, 0.3879], ["Si", 0.8713, 0.1251, 0.3932], ["Si", 0.6207, 0.8777, 0.3875], ["Si", 0.8704, 0.6343, 0.3869], ["Si", 0.9969, 0.2511, 0.3482], ["Si", 0.2487, 0.9994, 0.3475], ["Si", 0.0017, 0.7565, 0.3464], ["Si", 0.2485, 0.4989, 0.3484], ["Si", 0.4937, 0.2498, 0.3456], ["Si", 0.7527, 0.0001, 0.3466], ["Si", 0.4969, 0.7516, 0.3454], ["Si", 0.7503, 0.4986, 0.3459], ["Si", 0.125, 0.125, 0.3025], ["Si", 0.375, 0.375, 0.3025], ["Si", 0.125, 0.625, 0.3025], ["Si", 0.375, 0.875, 0.3025], ["Si", 0.625, 0.125, 0.3025], ["Si", 0.875, 0.375, 0.3025], ["Si", 0.625, 0.625, 0.3025], ["Si", 0.875, 0.875, 0.3025], ["Si", 0.0, 0.0, 0.2593], ["Si", 0.25, 0.25, 0.2593], ["Si", 0.0, 0.5, 0.2593], ["Si", 0.25, 0.75, 0.2593], ["Si", 0.5, 0.0, 0.2593], ["Si", 0.75, 0.25, 0.2593], ["Si", 0.5, 0.5, 0.2593], ["Si", 0.75, 0.75, 0.2593], ["Si", 0.125, 0.375, 0.2161], ["Si", 0.375, 0.125, 0.2161], ["Si", 0.125, 0.875, 0.2161], ["Si", 0.375, 0.625, 0.2161], ["Si", 0.625, 0.375, 0.2161], ["Si", 0.875, 0.125, 0.2161], ["Si", 0.625, 0.875, 0.2161], ["Si", 0.875, 0.625, 0.2161], ["Si", 0.0, 0.25, 0.1729], ["Si", 0.25, 0.0, 0.1729], ["Si", 0.0, 0.75, 0.1729], ["Si", 0.25, 0.5, 0.1729], ["Si", 0.5, 0.25, 0.1729], ["Si", 0.75, 0.0, 0.1729], ["Si", 0.5, 0.75, 0.1729], ["Si", 0.75, 0.5, 0.1729], ["Si", 0.125, 0.125, 0.1297], ["Si", 0.375, 0.375, 0.1297], ["Si", 0.125, 0.625, 0.1297], ["Si", 0.375, 0.875, 0.1297], ["Si", 0.625, 0.125, 0.1297], ["Si", 0.875, 0.375, 0.1297], ["Si", 0.625, 0.625, 0.1297], ["Si", 0.875, 0.875, 0.1297], ["Si", 0.0016, 0.9995, 0.0879], ["Si", 0.2549, 0.2448, 0.0871], ["Si", 0.0029, 0.497, 0.0854], ["Si", 0.2539, 0.7458, 0.0857], ["Si", 0.5012, 0.9976, 0.0856], ["Si", 0.7519, 0.2488, 0.0851], ["Si", 0.5045, 0.4957, 0.0858], ["Si", 0.7535, 0.7463, 0.0873], ["Si", 0.1303, 0.3671, 0.044], ["Si", 0.3777, 0.1214, 0.0418], ["Si", 0.1249, 0.8734, 0.0459], ["Si", 0.3836, 0.6226, 0.0421], ["Si", 0.6296, 0.3717, 0.0402], ["Si", 0.8806, 0.1234, 0.0435], ["Si", 0.6293, 0.8707, 0.0444], ["Si", 0.8794, 0.625, 0.0431], ["Si", 0.0323, 0.2186, 0.0007], ["Si", 0.2373, 0.0033, 0.0015], ["Si", 0.9789, 0.7773, 0.0016], ["Si", 0.2734, 0.4737, 0.0029], ["Si", 0.4795, 0.2674, 0.9983], ["Si", 0.768, 0.9817, 0.003], ["Si", 0.5362, 0.7239, 0.9998], ["Si", 0.7449, 0.5146, 0.9993], ["Ti", 0.6295, 0.5111, 0.8626], ["O", 0.8452, 0.7149, 0.6667], ["O", 0.3878, 0.9117, 0.8727], ["O", 0.1976, 0.0657, 0.6229], ["O", 0.6886, 0.5008, 0.8016], ["Ti", 0.7135, 0.2917, 0.528], ["O", 0.0433, 0.3408, 0.737], ["O", 0.3595, 0.6337, 0.6904], ["Al", 0.8756, 0.0894, 0.6683], ["O", 0.8733, 0.0132, 0.8225], ["Al", 0.2531, 0.9528, 0.6582], ["O", 0.6085, 0.6653, 0.8753], ["Ti", 0.6177, 0.1752, 0.7371], ["O", 0.9555, 0.5766, 0.8112], ["O", 0.9059, 0.9536, 0.7002], ["O", 0.1404, 0.828, 0.8103], ["O", 0.0044, 0.993, 0.9201], ["O", 0.3839, 0.2004, 0.8542], ["O", 0.4425, 0.6271, 0.6151], ["O", 0.7393, 0.2995, 0.472], ["Al", 0.5541, 0.7643, 0.725], ["Ti", 0.2387, 0.1709, 0.8193], ["Al", 0.941, 0.1609, 0.8216], ["Ti", 0.3744, 0.2782, 0.9056], ["O", 0.393, 0.9129, 0.633], ["O", 0.3217, 0.4526, 0.5466], ["O", 0.6998, 0.0445, 0.9638], ["O", 0.4409, 0.9331, 0.4688], ["O", 0.787, 0.2142, 0.6928], ["O", 0.733, 0.9917, 0.6511], ["O", 0.5366, 0.4704, 0.9102], ["O", 0.585, 0.0854, 0.8798], ["O", 0.4143, 0.8488, 0.7364], ["O", 0.1978, 0.3319, 0.82], ["O", 0.1531, 0.657, 0.7462], ["Ti", 0.3498, 0.6181, 0.5658], ["O", 0.0403, 0.7444, 0.9572], ["O", 0.1386, 0.3329, 0.6131], ["Ti", 0.1041, 0.6749, 0.7992], ["O", 0.5285, 0.2873, 0.5249], ["Ti", 0.726, 0.0038, 0.5919], ["O", 0.4736, 0.1468, 0.7062], ["O", 0.86, 0.2916, 0.8035], ["O", 0.6255, 0.8764, 0.5876], ["O", 0.904, 0.0955, 0.6103], ["O", 0.6347, 0.1391, 0.574], ["Al", 0.4997, 0.6321, 0.9158], ["O", 0.4896, 0.7632, 0.952], ["O", 0.055, 0.434, 0.5428], ["O", 0.2201, 0.5892, 0.8315], ["O", 0.7787, 0.4315, 0.5431], ["Ti", 0.0783, 0.1324, 0.9101], ["O", 0.9135, 0.4366, 0.6533], ["O", 0.7515, 0.2587, 0.9148], ["O", 0.8756, 0.612, 0.5836], ["O", 0.459, 0.4054, 0.6765], ["O", 0.463, 0.4896, 0.4751], ["Ti", 0.8762, 0.3552, 0.9154], ["O", 0.2932, 0.1967, 0.761], ["O", 0.1229, 0.6228, 0.4439], ["O", 0.6291, 0.6313, 0.4439], ["O", 0.9936, 0.7361, 0.5205], ["Al", 0.8905, 0.8532, 0.507], ["O", 0.2862, 0.289, 0.4812], ["O", 0.6997, 0.8317, 0.7402], ["O", 0.1153, 0.1603, 0.5492], ["O", 0.2048, 0.9207, 0.5442], ["O", 0.1259, 0.132, 0.4499], ["Ti", 0.1825, 0.3305, 0.5604], ["Al", 0.2493, 0.0682, 0.567], ["Al", 0.0264, 0.8327, 0.9101], ["O", 0.9255, 0.5151, 0.4753], ["O", 0.0745, 0.142, 0.7871], ["Al", 0.2307, 0.916, 0.8465], ["O", 0.8669, 0.8745, 0.9906], ["O", 0.9762, 0.2219, 0.8742], ["O", 0.4241, 0.7654, 0.5498], ["Al", 0.1448, 0.7744, 0.5314], ["Ti", 0.1253, 0.2023, 0.734], ["O", 0.5774, 0.767, 0.6685], ["Ti", 0.2668, 0.7422, 0.7135], ["Ti", 0.783, 0.8549, 0.6869], ["O", 0.2087, 0.5241, 0.9604], ["O", 0.5094, 0.2194, 0.9488], ["O", 0.1872, 0.8132, 0.6714], ["O", 0.8556, 0.1966, 0.5346], ["O", 0.975, 0.9806, 0.4856], ["O", 0.2447, 0.2693, 0.6885], ["O", 0.9941, 0.261, 0.9525], ["O", 0.3759, 0.3723, 0.9853], ["Ti", 0.9022, 0.3426, 0.6993], ["Al", 0.6442, 0.1436, 0.9262], ["O", 0.8475, 0.9439, 0.5521], ["O", 0.7791, 0.8012, 0.4734], ["Ti", 0.8249, 0.5731, 0.6359], ["Al", 0.5439, 0.4797, 0.7714], ["Ti", 0.9245, 0.5294, 0.5344], ["O", 0.3681, 0.4349, 0.7601], ["O", 0.8256, 0.452, 0.7334], ["Al", 0.3656, 0.8888, 0.5161], ["O", 0.3038, 0.4253, 0.8849], ["O", 0.8095, 0.4802, 0.8748], ["Al", 0.4782, 0.1635, 0.5575], ["Al", 0.9276, 0.5948, 0.8681], ["O", 0.5168, 0.091, 0.7802], ["O", 0.4819, 0.48, 0.8261], ["O", 0.61, 0.1135, 0.4468], ["Ti", 0.3113, 0.4532, 0.8178], ["O", 0.404, 0.025, 0.546], ["O", 0.3421, 0.6666, 0.9066], ["O", 0.3001, 0.9309, 0.963], ["O", 0.2548, 0.7727, 0.4862], ["Ti", 0.3766, 0.0282, 0.7477], ["O", 0.74, 0.0787, 0.7589], ["O", 0.621, 0.9128, 0.8215], ["O", 0.6371, 0.6156, 0.9845], ["O", 0.9345, 0.7488, 0.8761], ["O", 0.2476, 0.0246, 0.7091], ["O", 0.1645, 0.0662, 0.8607], ["Ti", 0.8449, 0.4484, 0.79], ["Ti", 0.9563, 0.0906, 0.5544], ["O", 0.3179, 0.0006, 0.8039], ["Ti", 0.4983, 0.0145, 0.8397], ["O", 0.825, 0.4531, 0.9615], ["Al", 0.4035, 0.3749, 0.5053], ["Ti", 0.7563, 0.9462, 0.7903], ["O", 0.0243, 0.1751, 0.6808], ["Ti", 0.4974, 0.8026, 0.6152], ["O", 0.3305, 0.22, 0.5733], ["O", 0.5575, 0.6015, 0.7326], ["Ti", 0.3888, 0.3094, 0.7167], ["Ti", 0.5127, 0.5608, 0.6693], ["Al", 0.3317, 0.8314, 0.9198], ["O", 0.5746, 0.3287, 0.7497], ["O", 0.663, 0.5349, 0.6444], ["O", 0.1995, 0.6694, 0.5695], ["O", 0.0444, 0.5139, 0.895], ["O", 0.13, 0.1064, 0.9875], ["O", 0.1816, 0.8317, 0.8934], ["Al", 0.1544, 0.2079, 0.6465], ["O", 0.2428, 0.21, 0.9238], ["Ti", 0.2067, 0.5508, 0.9034]]}, "structure_after_r2scan": {"lattice_angstrom": [[10.88, 0.0, 0.0], [0.0, 10.88, 0.0], [0.0, 0.0, 31.465]], "sites_fractional": [["Si", 0.0276, 0.0276, 0.4373], ["Si", 0.2342, 0.2355, 0.4352], ["Si", 0.0112, 0.5319, 0.4308], ["Si", 0.2304, 0.7281, 0.4348], ["Si", 0.5123, 0.0094, 0.4297], ["Si", 0.7108, 0.2214, 0.4277], ["Si", 0.5282, 0.532, 0.4293], ["Si", 0.7337, 0.737, 0.4287], ["Si", 0.1214, 0.3768, 0.3931], ["Si", 0.3724, 0.1278, 0.3901], ["Si", 0.1262, 0.8785, 0.3932], ["Si", 0.3765, 0.6315, 0.3897], ["Si", 0.6191, 0.376, 0.387], ["Si", 0.8758, 0.1233, 0.3927], ["Si", 0.625, 0.8766, 0.3868], ["Si", 0.8751, 0.6318, 0.386], ["Si", 0.999, 0.2511, 0.3477], ["Si", 0.2501, 0.9997, 0.3469], ["Si", 0.0035, 0.7566, 0.3457], ["Si", 0.2498, 0.4995, 0.3477], ["Si", 0.4953, 0.2499, 0.3449], ["Si", 0.7542, 0.0006, 0.3459], ["Si", 0.499, 0.7524, 0.3448], ["Si", 0.7516, 0.4988, 0.3451], ["Si", 0.125, 0.125, 0.3025], ["Si", 0.375, 0.375, 0.3025], ["Si", 0.125, 0.625, 0.3025], ["Si", 0.375, 0.875, 0.3025], ["Si", 0.625, 0.125, 0.3025], ["Si", 0.875, 0.375, 0.3025], ["Si", 0.625, 0.625, 0.3025], ["Si", 0.875, 0.875, 0.3025], ["Si", 0.0, 0.0, 0.2593], ["Si", 0.25, 0.25, 0.2593], ["Si", 0.0, 0.5, 0.2593], ["Si", 0.25, 0.75, 0.2593], ["Si", 0.5, 0.0, 0.2593], ["Si", 0.75, 0.25, 0.2593], ["Si", 0.5, 0.5, 0.2593], ["Si", 0.75, 0.75, 0.2593], ["Si", 0.125, 0.375, 0.2161], ["Si", 0.375, 0.125, 0.2161], ["Si", 0.125, 0.875, 0.2161], ["Si", 0.375, 0.625, 0.2161], ["Si", 0.625, 0.375, 0.2161], ["Si", 0.875, 0.125, 0.2161], ["Si", 0.625, 0.875, 0.2161], ["Si", 0.875, 0.625, 0.2161], ["Si", 0.0, 0.25, 0.1729], ["Si", 0.25, 0.0, 0.1729], ["Si", 0.0, 0.75, 0.1729], ["Si", 0.25, 0.5, 0.1729], ["Si", 0.5, 0.25, 0.1729], ["Si", 0.75, 0.0, 0.1729], ["Si", 0.5, 0.75, 0.1729], ["Si", 0.75, 0.5, 0.1729], ["Si", 0.125, 0.125, 0.1297], ["Si", 0.375, 0.375, 0.1297], ["Si", 0.125, 0.625, 0.1297], ["Si", 0.375, 0.875, 0.1297], ["Si", 0.625, 0.125, 0.1297], ["Si", 0.875, 0.375, 0.1297], ["Si", 0.625, 0.625, 0.1297], ["Si", 0.875, 0.875, 0.1297], ["Si", 0.002, 0.9994, 0.0879], ["Si", 0.2522, 0.2468, 0.0864], ["Si", 0.9999, 0.498, 0.0845], ["Si", 0.2522, 0.7472, 0.0855], ["Si", 0.4989, 0.9993, 0.0859], ["Si", 0.7508, 0.2507, 0.0851], ["Si", 0.5025, 0.4977, 0.0856], ["Si", 0.7529, 0.7464, 0.0877], ["Si", 0.1274, 0.3688, 0.042], ["Si", 0.3726, 0.1196, 0.0412], ["Si", 0.1214, 0.8714, 0.0447], ["Si", 0.3815, 0.6248, 0.0411], ["Si", 0.6247, 0.3718, 0.0396], ["Si", 0.8804, 0.1245, 0.0441], ["Si", 0.6301, 0.8734, 0.0457], ["Si", 0.8735, 0.6256, 0.0416], ["Si", 0.0297, 0.2159, 0.9999], ["Si", 0.2323, 0.0019, 0.0003], ["Si", 0.974, 0.777, 0.0005], ["Si", 0.2743, 0.4744, 0.0017], ["Si", 0.4745, 0.2656, 0.9985], ["Si", 0.7692, 0.9825, 0.0044], ["Si", 0.5338, 0.7328, 0.0007], ["Si", 0.7347, 0.5161, 0.9984], ["Ti", 0.6487, 0.5207, 0.8623], ["O", 0.8653, 0.7219, 0.6626], ["O", 0.3926, 0.9097, 0.8734], ["O", 0.2193, 0.0675, 0.6214], ["O", 0.7212, 0.51, 0.8005], ["Ti", 0.7271, 0.2821, 0.5252], ["O", 0.0505, 0.3419, 0.7362], ["O", 0.3786, 0.6415, 0.6896], ["Al", 0.8983, 0.0905, 0.6626], ["O", 0.8691, 0.0165, 0.8168], ["Al", 0.27, 0.9527, 0.6566], ["O", 0.6316, 0.6741, 0.8772], ["Ti", 0.6114, 0.1784, 0.7451], ["O", 0.978, 0.5673, 0.8077], ["O", 0.9304, 0.958, 0.6963], ["O", 0.1544, 0.8242, 0.8084], ["O", 0.0088, 0.9818, 0.9165], ["O", 0.3908, 0.186, 0.8563], ["O", 0.4582, 0.6234, 0.6129], ["O", 0.7498, 0.3004, 0.4696], ["Al", 0.5683, 0.7675, 0.7222], ["Ti", 0.242, 0.1666, 0.8193], ["Al", 0.9437, 0.1599, 0.819], ["Ti", 0.3717, 0.272, 0.9061], ["O", 0.4085, 0.9109, 0.6313], ["O", 0.3354, 0.4494, 0.5447], ["O", 0.7005, 0.0485, 0.9658], ["O", 0.4483, 0.933, 0.4673], ["O", 0.8169, 0.2209, 0.6831], ["O", 0.7533, 0.9893, 0.6481], ["O", 0.5639, 0.4765, 0.9086], ["O", 0.5959, 0.0707, 0.8817], ["O", 0.4306, 0.8545, 0.7345], ["O", 0.2162, 0.3288, 0.8222], ["O", 0.1707, 0.654, 0.7444], ["Ti", 0.3635, 0.6141, 0.5637], ["O", 0.0331, 0.7384, 0.9561], ["O", 0.1591, 0.3318, 0.6103], ["Ti", 0.1243, 0.6695, 0.7975], ["O", 0.5417, 0.2831, 0.5214], ["Ti", 0.7438, 0.0002, 0.5887], ["O", 0.4826, 0.1479, 0.7091], ["O", 0.8629, 0.2866, 0.7979], ["O", 0.6397, 0.8738, 0.5854], ["O", 0.9224, 0.0895, 0.605], ["O", 0.6518, 0.1345, 0.5693], ["Al", 0.5318, 0.6385, 0.9211], ["O", 0.4966, 0.7832, 0.953], ["O", 0.07, 0.4287, 0.5392], ["O", 0.2483, 0.5909, 0.8285], ["O", 0.7971, 0.4169, 0.5433], ["Ti", 0.0741, 0.1263, 0.9089], ["O", 0.9369, 0.4464, 0.6484], ["O", 0.7423, 0.2585, 0.9123], ["O", 0.8796, 0.6123, 0.5795], ["O", 0.4682, 0.4114, 0.6754], ["O", 0.4696, 0.4903, 0.4738], ["Ti", 0.8681, 0.3514, 0.9168], ["O", 0.2982, 0.194, 0.7612], ["O", 0.128, 0.6208, 0.4434], ["O", 0.6354, 0.6299, 0.4423], ["O", 0.0073, 0.7323, 0.5186], ["Al", 0.9021, 0.8458, 0.5047], ["O", 0.2952, 0.2867, 0.4795], ["O", 0.7173, 0.8278, 0.7371], ["O", 0.1305, 0.1566, 0.5466], ["O", 0.218, 0.9176, 0.5428], ["O", 0.1313, 0.1316, 0.4488], ["Ti", 0.198, 0.3271, 0.557], ["Al", 0.2648, 0.0657, 0.5647], ["Al", 0.0341, 0.821, 0.9083], ["O", 0.9308, 0.5123, 0.4741], ["O", 0.0811, 0.1433, 0.786], ["Al", 0.2379, 0.9094, 0.8471], ["O", 0.8653, 0.8767, 0.9888], ["O", 0.9754, 0.2146, 0.8718], ["O", 0.4375, 0.7617, 0.5482], ["Al", 0.1571, 0.7712, 0.5301], ["Ti", 0.1349, 0.2044, 0.7326], ["O", 0.5883, 0.7624, 0.6657], ["Ti", 0.2831, 0.7463, 0.7131], ["Ti", 0.8062, 0.8604, 0.6849], ["O", 0.2156, 0.5288, 0.9585], ["O", 0.5052, 0.2153, 0.9486], ["O", 0.2032, 0.8142, 0.6704], ["O", 0.8705, 0.184, 0.5275], ["O", 0.9869, 0.9774, 0.4852], ["O", 0.2587, 0.2702, 0.6883], ["O", 0.9853, 0.2555, 0.9513], ["O", 0.3736, 0.3707, 0.983], ["Ti", 0.9199, 0.3462, 0.6933], ["Al", 0.642, 0.1414, 0.9278], ["O", 0.8593, 0.935, 0.5498], ["O", 0.7896, 0.7991, 0.4709], ["Ti", 0.8412, 0.5779, 0.6329], ["Al", 0.5824, 0.4922, 0.7709], ["Ti", 0.9351, 0.5202, 0.5323], ["O", 0.3576, 0.434, 0.7587], ["O", 0.8354, 0.4523, 0.728], ["Al", 0.3771, 0.8846, 0.5144], ["O", 0.3295, 0.4261, 0.884], ["O", 0.8281, 0.4796, 0.8753], ["Al", 0.4938, 0.1585, 0.5537], ["Al", 0.9466, 0.5897, 0.8647], ["O", 0.5199, 0.1105, 0.7864], ["O", 0.505, 0.4882, 0.8216], ["O", 0.6152, 0.1142, 0.4455], ["Ti", 0.3326, 0.4516, 0.8172], ["O", 0.4187, 0.019, 0.5449], ["O", 0.3716, 0.664, 0.9078], ["O", 0.2943, 0.9312, 0.9611], ["O", 0.2657, 0.7681, 0.4848], ["Ti", 0.3834, 0.0323, 0.7476], ["O", 0.735, 0.0686, 0.7487], ["O", 0.6151, 0.9145, 0.8153], ["O", 0.6262, 0.6182, 0.9785], ["O", 0.9463, 0.7444, 0.8709], ["O", 0.2618, 0.0225, 0.7081], ["O", 0.1691, 0.0583, 0.8601], ["Ti", 0.8687, 0.4445, 0.7835], ["Ti", 0.9732, 0.0818, 0.5479], ["O", 0.326, 0.9978, 0.8035], ["Ti", 0.4994, 0.015, 0.8424], ["O", 0.8163, 0.4517, 0.9611], ["Al", 0.4154, 0.371, 0.5029], ["Ti", 0.7528, 0.9444, 0.786], ["O", 0.0464, 0.1757, 0.6775], ["Ti", 0.5112, 0.8005, 0.6122], ["O", 0.3466, 0.2174, 0.5691], ["O", 0.5749, 0.6062, 0.7313], ["Ti", 0.399, 0.3222, 0.7173], ["Ti", 0.5296, 0.5648, 0.667], ["Al", 0.3448, 0.8273, 0.9213], ["O", 0.5773, 0.3423, 0.7491], ["O", 0.6804, 0.5354, 0.6436], ["O", 0.2139, 0.6659, 0.5681], ["O", 0.0743, 0.5245, 0.8893], ["O", 0.1252, 0.104, 0.9843], ["O", 0.1926, 0.8135, 0.8928], ["Al", 0.1767, 0.2102, 0.6446], ["O", 0.2329, 0.2139, 0.9212], ["Ti", 0.2315, 0.5569, 0.9022]]}, "definitions": "The barrier for holes is the channel's valence edge less the insulator's, and that for electrons is the insulator's conduction edge less the channel's. By our own rule, the glass's valence edge passes over one filled level for every 20 anions, which in oxides usually puts it 0.2 to 0.7 eV under the highest, and with nitrogen can put it further. Its conduction edge passes over up to as many empty levels that are spread over fewer than ten atoms.", "notes_on_the_results": {"why_null": "Most of this design's stacks have no gap, so charge can cross their interfaces and pin the line-up. The mean barriers are left null, as are those of each stack with no gap."}, "run_times": ["r²SCAN and HSE06 on the channel's crystal in our DFT code (8 atoms): 26 s on 16 vCPUs (Intel Xeon).", "melt, quench and vibrations of the glass with PET-MAD, 6 runs (112 atoms): 2,667 to 2,996 s each on 4 vCPUs (AMD EPYC).", "r²SCAN relaxation of the glass in our DFT code, 6 runs (112 atoms): 187 to 575 s each on 16 vCPUs (AMD EPYC, Intel Xeon).", "levels of the glass in our DFT code, once with HSE06 and twice with dielectric-dependent PBE0, 6 runs (112 atoms): 313 to 1,207 s each on 16 vCPUs (AMD EPYC, Intel Xeon).", "melt and quench of the insulator on the channel with PET-MAD, 10 runs (230 atoms): 510 to 1,235 s each on 16 vCPUs (AMD EPYC, Intel Xeon).", "r²SCAN relaxation of the stack in our DFT code, 10 runs (230 atoms): 140 to 668 s each on 16 vCPUs (AMD EPYC, Intel Xeon)."]}